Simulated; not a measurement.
{"material": "amorphous Si₅₈Al₄₂ oxynitride with 41% N", "family": "silicate glasses and oxynitrides", "design": {"base": "Al", "second": "Si", "second_percent": 58, "third": null, "third_percent": 0, "fourth": null, "fourth_percent": 0, "nitrogen": 41}, "nominal_atomic_percent": {"Al": 16.9, "N": 24.5, "O": 35.26, "Si": 23.34}, "method": "One cell of this glass, which learned potentials quenched from the melt and DFT then relaxed. One cell's values scatter about the glass's. Springs kept the hot anions from pairing. So fast a quench leaves more disorder than a real glass has, and the composition may really crystallise or unmix. VASP then calculated the cells in r²SCAN+rVV10 at one k-point, without spin. A cell counts as relaxed if no force is over 0.15 eV/Å. A learned potential proposes how the ions follow a strain or a field, and directions in which it slides are pinned. That can leave one cell's modulus a fifth too high. The moduli are Voigt's averages, an upper bound. Neighbours are counted within 1.32 times the cation's usual distance to its three nearest anions, and their means are over the cations. The mean bond length averages each kind of bond's median. The formation energy is from the elements' crystals and molecules, whose runs had their own cutoff and k-meshes, with no correction. The electrons' responses are plain r²SCAN's. The spectrum is of independent electrons on a finer mesh, with the empty bands raised by HSE06's shift. Tauc's line is fitted where α is 30,000 to 200,000 per cm, and no gap is given where it ends well below the cells' lowest transitions. The index is at 633 nm, from ε∞ in a finite field, with that spectrum's dispersion.", "check_against_measurements": {"summary": "Against measurements on dense films and bulk glasses of oxides and oxynitrides, this method's mean error, and its root-mean-square error in a change, were: density 1% low and 5% (45 cases); Young's modulus 18% low and 21% (29 cases); index 1% high and 3% (34 cases); dielectric constant κ 3% low and 37% (76 cases); Tauc gap 13% low and 23% (31 cases, and 1 with no value). Over amorphous materials of all sorts, they were 1% high and 2% for 50 bond lengths, and 1% high and 13% for 53 coordination numbers. No formation energy or thermal conductivity was compared.", "properties": {"density": {"bar": "met", "least_change_taken_as_resolved": "12%"}, "Young's modulus": {"bar": "missed, with an error in a change of 21% (23% among films), against a bar of 11% and 64% for predicting no change", "least_change_taken_as_resolved": "26%"}, "refractive index": {"bar": "missed, with an error in a change of 4.1% among films, against a bar of 3.5% and 19% for predicting no change", "least_change_taken_as_resolved": "7%"}, "dielectric constant κ": {"bar": "missed, with an error in a change of 37% (45% among films), against a bar of 15% and 90% for predicting no change", "least_change_taken_as_resolved": "57%"}, "Tauc gap": {"bar": "missed, with an error in a change of 23%, against a bar of 9% and 39% for predicting no change", "least_change_taken_as_resolved": "26%"}, "mean bond length": {"bar": "missed, with an error in a change of 2.7% among films, against a bar of 2% and 22% for predicting no change", "least_change_taken_as_resolved": "4%"}, "mean coordination number": {"bar": "missed, with an error in a change of 13% (15% among films), against a bar of 10% and 69% for predicting no change", "least_change_taken_as_resolved": "17%"}}}, "atoms_in_the_cell": {"Al": 18, "N": 24, "O": 35, "Si": 22}, "density_g_per_cm3": 2.789, "youngs_modulus_gpa": 142.949, "mean_coordination": 4.2, "mean_bond_length_angstrom": 1.758, "formation_energy_ev_per_atom": -2.194, "bulk_modulus_gpa": 105.982, "shear_modulus_gpa": 56.05, "failures": [], "structure_from_the_learned_potential": {"cubic_cell_side_angstrom": 10.619, "positions_angstrom": {"Al": [[7.285, 8.923, 4.868], [0.258, 2.41, 1.612], [1.082, 3.228, 8.744], [3.658, 10.38, 5.417], [10.186, 9.385, 7.354], [0.305, 9.881, 1.932], [2.22, 8.315, 2.878], [10.509, 6.567, 2.319], [3.343, 3.649, 1.427], [3.594, 4.471, 9.065], [3.789, 6.391, 1.087], [6.748, 1.058, 3.84], [6.954, 5.342, 8.998], [6.219, 3.037, 8.142], [8.75, 3.799, 2.791], [0.733, 7.85, 10.383], [2.702, 9.368, 8.644], [1.13, 5.093, 6.395]], "N": [[3.019, 8.714, 4.57], [3.704, 1.966, 0.933], [6.815, 9.244, 6.637], [5.467, 0.814, 5.369], [6.784, 1.268, 7.898], [1.668, 3.852, 5.106], [2.97, 1.475, 5.385], [10.579, 9.465, 0.244], [1.846, 4.848, 8.166], [1.585, 7.878, 8.79], [9.02, 1.121, 9.81], [10.307, 0.862, 2.462], [2.018, 6.732, 6.352], [0.708, 2.25, 7.206], [0.066, 6.276, 0.532], [0.866, 1.779, 10.509], [4.489, 8.902, 9.111], [8.092, 10.464, 4.186], [6.489, 7.013, 8.387], [4.744, 9.827, 1.112], [9.315, 3.564, 0.997], [6.028, 0.845, 10.378], [2.683, 10.519, 10.045], [7.165, 9.487, 9.437]], "O": [[5.769, 1.436, 2.521], [8.246, 5.67, 10.114], [10.534, 1.414, 5.037], [7.365, 4.496, 7.425], [6.513, 5.363, 3.245], [0.428, 8.229, 2.767], [10.048, 3.883, 9.351], [0.536, 10.368, 8.481], [8.141, 4.662, 4.903], [8.019, 7.375, 4.627], [4.167, 4.851, 2.421], [4.611, 6.179, 4.745], [2.509, 7.937, 0.734], [5.681, 8.632, 4.131], [8.956, 5.727, 2.793], [7.447, 3.188, 9.562], [4.804, 2.966, 7.009], [2.835, 2.719, 9.157], [8.156, 2.257, 3.568], [4.924, 3.447, 4.471], [1.786, 3.381, 2.241], [1.165, 5.796, 3.266], [10.008, 5.085, 6.627], [3.745, 7.348, 2.655], [9.207, 0.185, 6.919], [5.376, 4.341, 9.087], [9.017, 8.204, 7.867], [2.948, 9.497, 6.858], [2.188, 9.95, 2.11], [10.352, 3.504, 3.339], [3.828, 6.325, 8.503], [0.535, 9.027, 5.923], [8.739, 2.691, 6.429], [3.147, 4.917, 0.194], [5.13, 6.814, 0.099]], "Si": [[5.571, 9.761, 10.138], [5.034, 4.913, 3.799], [1.981, 8.356, 5.964], [5.024, 7.302, 9.155], [7.848, 5.968, 3.988], [3.108, 9.565, 0.754], [2.22, 6.531, 8.049], [9.643, 5.097, 10.588], [4.483, 2.319, 5.601], [7.426, 8.408, 8.099], [6.48, 0.236, 6.681], [1.167, 4.214, 3.55], [2.594, 1.546, 10.32], [10.589, 0.269, 9.929], [9.88, 1.579, 6.622], [8.638, 4.309, 6.433], [9.323, 0.973, 3.793], [8.891, 2.794, 10.088], [5.083, 0.964, 1.161], [4.412, 7.689, 4.129], [7.406, 0.585, 9.386], [1.49, 2.26, 5.686]]}}, "structure_relaxed_by_dft": {"cubic_cell_side_angstrom": 10.598, "positions_angstrom": {"Al": [[7.284, 8.898, 4.864], [0.25, 2.414, 1.62], [1.074, 3.224, 8.728], [3.66, 10.348, 5.395], [10.172, 9.352, 7.346], [0.305, 9.865, 1.939], [2.218, 8.284, 2.854], [10.489, 6.566, 2.323], [3.336, 3.644, 1.422], [3.575, 4.469, 9.04], [3.784, 6.375, 1.083], [6.734, 1.057, 3.84], [6.944, 5.309, 8.99], [6.198, 3.033, 8.11], [8.731, 3.794, 2.822], [0.731, 7.839, 10.361], [2.692, 9.356, 8.622], [1.122, 5.081, 6.376]], "N": [[3.015, 8.694, 4.551], [3.692, 1.957, 0.939], [6.801, 9.21, 6.633], [5.461, 0.799, 5.358], [6.759, 1.263, 7.889], [1.688, 3.841, 5.096], [2.961, 1.456, 5.35], [10.558, 9.452, 0.249], [1.838, 4.838, 8.144], [1.569, 7.869, 8.76], [9.004, 1.134, 9.781], [10.288, 0.865, 2.457], [2.009, 6.716, 6.328], [0.705, 2.248, 7.19], [0.084, 6.267, 0.537], [0.858, 1.783, 10.49], [4.481, 8.886, 9.107], [8.075, 10.439, 4.188], [6.481, 6.983, 8.367], [4.744, 9.811, 1.113], [9.284, 3.565, 1.01], [6.038, 0.848, 10.38], [2.683, 10.503, 10.025], [7.155, 9.467, 9.415]], "O": [[5.75, 1.446, 2.528], [8.227, 5.678, 10.106], [10.511, 1.391, 5.032], [7.334, 4.489, 7.379], [6.483, 5.39, 3.236], [0.419, 8.222, 2.769], [10.035, 3.89, 9.345], [0.542, 10.348, 8.463], [8.129, 4.625, 4.842], [8.035, 7.355, 4.645], [4.151, 4.841, 2.423], [4.581, 6.165, 4.757], [2.491, 7.918, 0.75], [5.683, 8.602, 4.13], [8.939, 5.722, 2.773], [7.437, 3.223, 9.523], [4.779, 2.949, 6.995], [2.825, 2.719, 9.144], [8.138, 2.248, 3.558], [4.939, 3.441, 4.468], [1.773, 3.383, 2.221], [1.172, 5.798, 3.259], [9.977, 5.072, 6.583], [3.758, 7.333, 2.641], [9.178, 0.173, 6.929], [5.354, 4.328, 9.064], [9.012, 8.166, 7.858], [2.947, 9.478, 6.84], [2.187, 9.935, 2.111], [10.337, 3.503, 3.352], [3.813, 6.32, 8.482], [0.53, 9.022, 5.903], [8.718, 2.674, 6.405], [3.142, 4.911, 0.19], [5.127, 6.795, 0.099]], "Si": [[5.571, 9.744, 10.128], [5.015, 4.91, 3.802], [1.972, 8.339, 5.941], [5.021, 7.285, 9.134], [7.832, 5.97, 3.967], [3.108, 9.548, 0.752], [2.209, 6.521, 8.022], [9.622, 5.103, 10.584], [4.469, 2.303, 5.581], [7.418, 8.371, 8.083], [6.477, 0.221, 6.674], [1.177, 4.213, 3.548], [2.586, 1.546, 10.303], [10.57, 0.272, 9.912], [9.86, 1.561, 6.617], [8.608, 4.29, 6.391], [9.301, 0.964, 3.784], [8.868, 2.804, 10.075], [5.073, 0.967, 1.167], [4.404, 7.673, 4.126], [7.394, 0.584, 9.369], [1.487, 2.248, 5.669]]}}, "run_times": ["melt and quench on the learned potential PET-MAD-S 1.6 (with VASP's single points, to correct its pressure), 6 runs (99 to 102 atoms): 6,452 to 9,748 s each on 4 vCPUs (AMD EPYC).", "r²SCAN+rVV10 relaxation in VASP, 6 runs (99 to 102 atoms): 203 to 443 s each on 16 vCPUs (AMD EPYC, Intel Xeon).", "r²SCAN response to a field in VASP, 4 runs (102 atoms): 734 to 1,423 s each on 16 vCPUs (AMD EPYC).", "r²SCAN+rVV10 force constants in VASP, 4 runs (102 atoms): 336 to 606 s each on 16 vCPUs (AMD EPYC, Intel Xeon).", "r²SCAN+rVV10 elastic constants in VASP, 6 runs (99 to 102 atoms): 477 to 2,175 s each on 16 vCPUs (AMD EPYC, Intel Xeon).", "HSE06 levels in VASP, 4 runs (102 atoms): 118 to 189 s each on 16 vCPUs (AMD EPYC).", "r²SCAN optical spectrum in VASP, 4 runs (102 atoms): 451 to 696 s each on 16 vCPUs (AMD EPYC)."]}